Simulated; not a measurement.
{"material": "A free film of antipolar orthorhombic (Pbca) ZrO2 with (010) faces, 6 layers of cations thick, at its crystal's own lattice, with 2 × (O replaced by 2 F) on each face of the cell", "series": ["A free film of antipolar orthorhombic (Pbca) ZrO2 with (010) faces, 6 layers of cations thick, at its crystal's own lattice, with both faces ended alike. What changes is the ending.", "A free film of a compound in the phase antipolar orthorhombic (Pbca) with (010) faces, 6 layers of cations thick, at its crystal's own lattice, with 2 × (O replaced by 2 F) on each face of the cell. What changes is the compound."], "method": "Plane-wave PAW DFT in VASP 6.6.1, with static nuclei and a 600 eV cutoff, on a neutral periodic film of Zr24O44F8 with 14 Å of vacuum and a dipole correction. It was cut from the crystal's r²SCAN+rVV10 structure (indexed on a cell of 10.068, 5.263 and 5.085 Å at 90.0°, 90.0° and 90.0°), with a face of 5.085 × 10.068 Å at 90.0°. Energies are on a 2×1 k-mesh that is shifted off Γ. Levels are on a 2×2 one with Γ, which can miss a band's edge, and so are HSE06's energies, as differences from r²SCAN+rVV10's. One-shot HSE06 is HSE06's energy and levels on r²SCAN+rVV10's orbitals, without self-consistency. There is no vibrational energy, substrate or electrode. The learned potential PET-MAD, with an electrostatic term of ours, relaxed 1705 arrangements of a face on 4 cuts of the crystal, with the inside held, and then 91 whole films. With its steps, r²SCAN+rVV10 relaxed 1 structure. No larger cell was searched, and no other phase unless the film fell into it. Every atom was free, with no symmetry. The other functionals' values are single points on that structure and on its crystal's. By our own marks, a film keeps its phase if at most a twentieth of its middle layers' bonds break, as few are new, and as vectors they lie within 0.35 Å of the crystal's on average. A bond that moves by over 1.2 Å counts as broken.", "known_errors": ["We have no measured energy for this sort of ending.", "The crystals' ionisation energies in HSE06, one-shot or self-consistent, against 9 from photoemission on oxides and GaN: 7% off on average (our mark is 10%), and 3 are too large in size; the changes between them are 71% off (mark 50%), and 24 of 27 go the right way. This missed our marks.", "A search with twice the effort, from another seed, found a lower form, by over 0.02 J/m², in 3 of 34 films with an ending or moved ions that keep their phase. The largest gain was 0.09 J/m², or 8% of their mean surface energy.", "The records give the forms so found, but a film with no such start may have missed as much.", "In PBEsol, Quantum ESPRESSO's energies for each area differ from VASP's by 1.1% on average, in 82 of our bare films.", "On average over the 319 of our bare ZrO2 films that had both, one-shot HSE06 differs from self-consistent HSE06 by 0.2% in the energy for each area, +0.05 eV (+0.6%) in the ionisation energy and +0.12 eV (+2.4%) in the gap."], "doubts": ["Some of these results are doubtful; see the notes after them."], "thickness_at_the_crystal's_density_nm": 1.58, "r²SCAN+rVV10_phase": "Of the 84 bonds that its middle has as cut, it has broken 0, and it has made 0 new. As vectors they lie 0.03 Å from the crystal's. The coordination there is 6.8. So it keeps its phase.", "energies": {"about": "The film's energy over that of its crystal and the gases, for the area of its two faces, so it's their mean. The cell takes up 8 HF and gives off 4 H2O, as free molecules at 0 K.", "surface_energy_J_per_m2": {"r²SCAN+rVV10": 0.068, "r²SCAN": -0.127, "PBEsol": -0.051, "LDA": -0.01, "one-shot HSE06": -0.138}, "the_compound's_usual_phase": "monoclinic (P2₁/c)", "the_film's_energy_over_that_phase's_crystal_and_the_gases_meV_per_cation": {"r²SCAN+rVV10": 39.1, "r²SCAN": 6.0, "PBEsol": 27.4, "LDA": 23.8, "one-shot HSE06": 17.7}, "its_own_crystal's_part_of_that_meV_per_cation": {"r²SCAN+rVV10": 21.0, "r²SCAN": 39.8, "PBEsol": 41.0, "LDA": 26.4, "one-shot HSE06": 54.5}, "coverage": "3.91 × (O replaced by 2 F) per nm²", "energy_of_the_change_from_the_bare_film_eV": {"for": "each (O replaced by 2 F)", "r²SCAN+rVV10": -3.047, "r²SCAN": -2.951, "PBEsol": -2.599, "LDA": -2.889, "one-shot HSE06": -2.69, "methods_agree_on_the_sign": "yes"}}, "r²SCAN+rVV10_stress": {"about": "The film's stress beyond its crystal's, as the mean of its two faces. It's positive where a face would shrink, and x is along the cell's first axis.", "surface_stress_N_per_m": {"xx": -0.45, "yy": -0.47, "xy": -0.01}}, "levels_eV": {"the_top's_vacuum_over_the_bottom's": {"r²SCAN+rVV10": 0.0, "r²SCAN": 0.0, "PBEsol": 0.0, "LDA": 0.0}, "about_the_edges": "Against the vacuum beside each face. The film's own edges are its last filled and first empty levels, wherever in the film they lie. The crystal's edges are those of the bulk, placed by the mean potential at the middle layers' cations, so they leave out surface states and confinement.", "the_film's_own_edges": {"r²SCAN+rVV10": {"top": {"ionisation_energy": 8.24, "electron_affinity": 3.94}, "bottom": {"ionisation_energy": 8.23, "electron_affinity": 3.93}, "gap": 4.3}, "one-shot HSE06": {"top": {"ionisation_energy": 8.99, "electron_affinity": 3.48}, "bottom": {"ionisation_energy": 8.99, "electron_affinity": 3.48}, "gap": 5.51}}, "the_crystal's_edges": {"r²SCAN+rVV10": {"top": {"ionisation_energy": 8.32, "electron_affinity": 3.97}, "bottom": {"ionisation_energy": 8.32, "electron_affinity": 3.96}, "gap": 4.36}, "one-shot HSE06": {"top": {"ionisation_energy": 9.07, "electron_affinity": 3.5}, "bottom": {"ionisation_energy": 9.07, "electron_affinity": 3.5}, "gap": 5.57}}, "change_in_the_crystal's_ionisation_energy_from_the_bare_film_as_the_faces'_mean": {"r²SCAN+rVV10": -0.61, "one-shot HSE06": -0.61, "methods_agree_on_the_sign": "yes"}}, "r²SCAN+rVV10_structure": {"about": "Coordinations are Hoppe's effective ones, with their weighted bond lengths. An anion's charge is Bader's, with its hydrogens'. A face's anions are those down to 1.2 Å under its outer layer of cations.", "space_group_within_0.05_A": "Pca2_1", "its_cut_leaves_two_like_faces": true, "the_crystal": {"coordination": 6.8, "bond_A": 2.151, "bader_charge_e": 2.68, "anions": ["8 O on 3 cations at 2.12 Å, -1.33 e", "8 O on 4 cations at 2.19 Å, -1.35 e"]}, "layers_of_cations_from_the_top": {"coordination": [6.0, 6.8, 6.8, 6.8, 6.8, 6.0], "bond_A": [2.095, 2.149, 2.15, 2.15, 2.149, 2.095], "bader_charge_e": [2.7, 2.68, 2.68, 2.68, 2.68, 2.7]}, "spacings_between_them_A": [2.6, 2.64, 2.626, 2.64, 2.6], "their_changes_from_the_crystal's_percent": [-1.2, 0.3, -0.2, 0.3, -1.2], "each_face's_anions_and_any_foreign_ones_inside": {"top": ["4 F on 2 cations at 2.15 Å, -0.75 e", "2 O on 2 cations at 1.96 Å, -1.22 e", "2 O on 3 cations at 2.12 Å, -1.34 e"], "bottom": ["4 F on 2 cations at 2.15 Å, -0.75 e", "2 O on 2 cations at 1.96 Å, -1.22 e", "2 O on 3 cations at 2.12 Å, -1.34 e"]}, "cell_A": [[5.085, 0.0, 0.0], [0.0, 10.068, 0.0], [0.0, 0.0, 29.5]], "fractional_positions": {"F": "0.0147 0.5247 0.7625; 0.4904 0.0246 0.7625; 0.5160 0.4580 0.7624; 0.9889 0.9579 0.7624; 0.0157 0.4582 0.2376; 0.4890 0.9583 0.2376; 0.5144 0.5246 0.2375; 0.9904 0.0245 0.2375", "O": "0.5491 0.7488 0.7505; 0.9557 0.2488 0.7504; 0.4214 0.2124 0.6995; 0.0834 0.7124 0.6995; 0.4932 0.4794 0.6788; 0.0116 0.9794 0.6788; 0.5084 0.9697 0.6766; 0.9964 0.4697 0.6766; 0.6065 0.7119 0.6578; 0.8983 0.2119 0.6577; 0.3750 0.2868 0.6110; 0.1299 0.7867 0.6110; 0.5131 0.0189 0.5917; 0.9918 0.5189 0.5917; 0.4919 0.5209 0.5867; 0.0131 0.0209 0.5867; 0.6335 0.7869 0.5671; 0.8713 0.2869 0.5671; 0.3747 0.2069 0.5223; 0.1302 0.7069 0.5223; 0.5011 0.4741 0.5016; 0.0039 0.9741 0.5016; 0.5039 0.9741 0.4984; 0.0011 0.4741 0.4984; 0.6302 0.7069 0.4777; 0.8747 0.2069 0.4777; 0.3713 0.2869 0.4329; 0.1335 0.7869 0.4329; 0.9918 0.5209 0.4133; 0.5130 0.0209 0.4133; 0.4918 0.5189 0.4083; 0.0131 0.0189 0.4083; 0.8749 0.2867 0.3890; 0.6298 0.7867 0.3890; 0.3981 0.2119 0.3423; 0.1065 0.7119 0.3423; 0.4963 0.4697 0.3234; 0.0082 0.9697 0.3234; 0.5114 0.9793 0.3212; 0.9931 0.4793 0.3212; 0.5834 0.7123 0.3005; 0.9211 0.2123 0.3005; 0.4554 0.2489 0.2496; 0.0492 0.7488 0.2495", "Zr": "0.2223 0.3712 0.7254; 0.2827 0.8711 0.7253; 0.7690 0.1081 0.7189; 0.7359 0.6081 0.7189; 0.2589 0.1111 0.6402; 0.2460 0.6111 0.6401; 0.7630 0.8789 0.6278; 0.7418 0.3788 0.6278; 0.2591 0.8812 0.5506; 0.2459 0.3813 0.5505; 0.7516 0.6118 0.5385; 0.7533 0.1118 0.5385; 0.2533 0.1118 0.4615; 0.2516 0.6118 0.4615; 0.7459 0.3813 0.4495; 0.7591 0.8812 0.4495; 0.2417 0.3788 0.3722; 0.2629 0.8789 0.3722; 0.7459 0.6111 0.3599; 0.7588 0.1111 0.3599; 0.2358 0.6081 0.2811; 0.2688 0.1081 0.2811; 0.7222 0.3712 0.2746; 0.7825 0.8711 0.2746"}}, "notes_on_the_results": {"doubts": ["The bare film that its change counts from is only metastable, 0.05 J/m² over one that has left the phase, in r²SCAN+rVV10."]}, "run_times": ["a crystal's r²SCAN+rVV10 relaxation in VASP, with steps from PET-MAD, 2 runs (12 to 24 atoms): 274 to 554 s each on 16 vCPUs (AMD EPYC).", "a search of the faces with the learned potential PET-MAD, 12 runs (72 to 76 atoms): 162 to 750 s each on 16 vCPUs (AMD EPYC, Intel Xeon).", "a film's r²SCAN+rVV10 relaxation in VASP, with steps from PET-MAD, 5 runs (72 to 76 atoms): 722 to 1,096 s each on 16 vCPUs (AMD EPYC).", "relaxations with the learned potential PET-MAD, 5 runs (72 to 76 atoms): 35 to 71 s each on 8 vCPUs (AMD EPYC, Intel Xeon).", "a film's single points in VASP, in r²SCAN+rVV10, r²SCAN, PBEsol and the LDA, with Bader's charges by critic2, 2 runs (72 to 76 atoms): 2,334 to 2,414 s each on 16 vCPUs (AMD EPYC).", "a film's one-shot HSE06 single point in VASP, after one in r²SCAN+rVV10, 2 runs (72 to 76 atoms): 1,153 to 1,713 s each on 32 vCPUs (AMD EPYC).", "a crystal's single points in VASP, in r²SCAN+rVV10, r²SCAN, PBEsol and the LDA, with Bader's charges by critic2 (24 atoms): 484 s on 8 vCPUs (AMD EPYC).", "a crystal's one-shot HSE06 single point in VASP, after one in r²SCAN+rVV10, 2 runs (24 atoms): 330 to 355 s each on 16 vCPUs (AMD EPYC).", "a crystal's single points in VASP, in r²SCAN+rVV10, r²SCAN, PBEsol and the LDA, with Bader's charges by critic2, 2 runs (12 to 24 atoms): 179 to 523 s each on 16 vCPUs (AMD EPYC).", "a crystal's one-shot HSE06 single point in VASP, after one in r²SCAN+rVV10 (12 atoms): 197 s on 8 vCPUs (AMD EPYC).", "a molecule's r²SCAN+rVV10 relaxation in VASP, and its single points in the other functionals, 2 runs (2 to 3 atoms): 457 to 496 s each on 16 vCPUs (AMD EPYC)."]}